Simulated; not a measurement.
{"formula": "TiVRuAl", "space_group": "F-43m", "property": "band gap", "method": {"name": "HSE06, without phonons or spin–orbit coupling", "program": "dft", "known_error": "In our tests HSE06 closed several narrow gaps, of up to 0.3 eV, and an optical one of 0.75 eV. A zero can also be false where the real crystal has a lower symmetry."}, "notes": ["The remaining notes are on the crystal's structure and ground state.", "r²SCAN can give a metal moments that are too large, or that the real one lacks, and can choose the wrong order."], "values": {"band_gap_eV": 0.0}, "structure": {"cell": {"a": 6.142}, "sites": [["Ti", "4a", 0, 0, 0], ["V", "4c", 0.25, 0.25, 0.25], ["Ru", "4d", 0.75, 0.75, 0.75], ["Al", "4b", 0.5, 0.5, 0.5]], "relaxed_in": "r²SCAN", "starting_structure": "a calculated one from the Alexandria database"}, "ground_state": {"method": "r²SCAN", "program": "dft", "energy_above_hull_meV_per_atom": 46, "band_gap_eV": 0.0, "magnetic_order": "ferromagnetic"}, "notes_on_the_results": {"notes": ["Neither spin has a gap at the Fermi level in HSE06."]}, "run_times": {"this_property": ["HSE06 single point with band energies (4 atoms, 6×6×6 k-mesh, bands at 4 k-points, spin-polarised): 19 s on 16 vCPUs (AMD EPYC).", "HSE06 single point (4 atoms, 6×6×6 k-mesh, spin-polarised): 15 s on 16 vCPUs (AMD EPYC).", "Together these used 9.1 vCPU-minutes."]}}